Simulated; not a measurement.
{"formula": "NbIBr3", "space_group": "Immm", "property": "band gap", "method": {"name": "HSE06, without phonons or spin–orbit coupling, but for the values that name the coupling", "program": "dft", "known_error": "We have no test on such crystals, and in our tests on other compounds of early transition metals HSE06 was usually wider than the measured gap, mostly an edge of absorption, by 0.4 to 1.0 eV."}, "notes": ["The change that spin–orbit coupling makes to the gap is from HSE06 made self-consistent with it.", "Coordinates of k are in the reciprocal axes of the conventional cell."], "values": {"band_gap_eV": 1.71, "gap_type": "direct", "valence_top_at": "Γ", "conduction_bottom_at": "Γ", "least_direct_gap_eV": 1.71, "band_gap_with_spin_orbit_eV": 1.59, "least_direct_gap_with_spin_orbit_eV": 1.59}, "structure": {"cell": {"a": 7.411, "b": 8.531, "c": 9.799}, "sites": [["Nb", "4e", 0.2922, 0, 0], ["I", "4i", 0, 0, 0.1991], ["Br", "4j", 0.5, 0, 0.2106], ["Br", "8n", 0.2575, 0.2876, 0]], "relaxed_in": "r²SCAN+rVV10", "starting_structure": "a calculated one, made by putting other elements into a structure from the Materials Project or the Crystallography Open Database and relaxing it with the learned potential PET-OMat"}, "ground_state": {"method": "r²SCAN+rVV10", "program": "dft", "energy_above_hull_meV_per_atom": 4, "band_gap_eV": 1.05, "band_gap_with_spin_orbit_eV": 0.96, "magnetic_order": "none"}, "notes_on_the_results": {"notes": ["The conduction bands are as low at a point near k = (0, 0.17, 0), to within 0.01 eV."]}, "run_times": {"this_property": ["HSE06 single point with band energies, 2 runs (10 atoms): 12 s (16 k-points, bands at 1 k-point) and 20 s (4×4×4 k-mesh, bands at 2 k-points) on 16 vCPUs.", "HSE06+SOC single point with band energies (10 atoms, 16 k-points, bands at 1 k-point): 34 s on 16 vCPUs (AMD EPYC 9R45).", "Together these used 18 vCPU-minutes."]}}